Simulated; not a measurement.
{"formula": "BaCr2(P2O7)2", "space_group": "P-1", "property": "orbital make-up of the electronic states", "method": {"name": "r²SCAN+U (U = 1 eV on Cr), with Löwdin's projections of the states", "program": "our DFT code", "known_error": "In our tests on eleven compounds of Cr to Ni, VASP's U, which acts on other orbitals than our DFT code's, gave the d states 1 to 9 points more of the valence edge, in one made the lowest empty state another band's, and moved the d states' centre up by up to 0.4 eV and the anion's p down by up to 0.6 in the five where those were compared, while another choice of orbitals often changes a share by 10 to 60% of itself."}, "notes": ["Our DFT code projects the states on free atoms' orbitals, made orthogonal by Löwdin's method, and our own script averages over energy, so counts and shares are approximate.", "A shell's centre is the mean energy of the middle 80% of its filled states, over all its element's atoms, and its marks are the means around their 10% and 90% points. Its count includes its share of the bonds, so a formally empty shell has one too.", "What a shell has below the lowest energy that is counted, as in the 2s bands of N, O and F, is left out, so its count can be short.", "Energies are from the valence-band top, and states are counted down to −12 eV, or −17 for Ba 5p. A shell may have gaps between its marks, so its centre is a mean and needn't be a level. Weight in a distant band can pull a mark far out, and the centre too.", "The U lowers the filled states of the shell that it acts on and raises the empty ones, so these figures depend on its size.", "The shares of the highest filled and the lowest empty state are means over any states that are degenerate with them. Those within 0.3 eV can differ, since a flatter band nearby can outweigh that state.", "The rest of the states lies in shells that aren't named, such as most elements' outer s, or in no orbital, as between the atoms. Most metals' empty p shells aren't projected on, so their neighbours' counts and shares take in part of that weight.", "The empty d shell of Ba is projected on for the shares, and not for the counts.", "The d shell of Ba is wide enough to take in part of the neighbours' states, so its weight in the filled states can be too high.", "These states are calculated without spin–orbit coupling, which would split Ba 5p.", "The remaining notes are on the crystal's structure and ground state.", "In our tests on oxides, the gap in r²SCAN with a U missed measured ones by 0.5 eV on average, and was about as often too wide as too narrow.", "r²SCAN+U can choose the wrong magnetic order, or give one to a crystal that really has none."], "values": {"filled_shells": {"Ba 5p": {"electrons_per_atom": 6.0, "centre_eV": -11.04, "lower_mark_eV": -11.2, "upper_mark_eV": -9.8}, "Cr 3d": {"electrons_per_atom": 4.0, "centre_eV": -2.12, "lower_mark_eV": -6.0, "upper_mark_eV": -0.1}, "P 3p": {"electrons_per_atom": 1.1, "centre_eV": -5.97, "lower_mark_eV": -9.2, "upper_mark_eV": -2.8}, "O 2p": {"electrons_per_atom": 5.0, "centre_eV": -3.6, "lower_mark_eV": -7.3, "upper_mark_eV": -1.3}}, "shares_within_0.3_eV_of_the_valence_band_top_percent": {"Cr 3d": 53, "O 2p": 42, "P 3p": 1, "the rest": 3}, "shares_within_0.3_eV_of_the_conduction_band_bottom_percent": {"Cr 3d": 70, "O 2p": 15, "P 3p": 2, "the rest": 13}, "shares_of_the_highest_filled_state_percent": {"Cr 3d": 51, "O 2p": 46, "the rest": 3}, "shares_of_the_lowest_empty_state_percent": {"Cr 3d": 71, "O 2p": 13, "P 3p": 2, "Ba 5d": 1, "the rest": 14}}, "structure": {"cell": {"a": 6.152, "b": 6.2, "c": 7.812, "alpha": 96.53, "beta": 101.63, "gamma": 105.54}, "sites": [["Ba", "1a", 0, 0, 0], ["Cr", "2i", 0.3747, 0.6916, 0.2264], ["P", "2i", 0.181, 0.4618, 0.805], ["P", "2i", 0.4823, 0.2472, 0.3355], ["O", "2i", 0.0686, 0.6842, 0.2702], ["O", "2i", 0.2138, 0.6395, 0.9675], ["O", "2i", 0.2573, 0.6017, 0.6557], ["O", "2i", 0.3156, 0.3649, 0.2386], ["O", "2i", 0.3296, 0.3026, 0.8397], ["O", "2i", 0.4315, 0.0194, 0.2155], ["O", "2i", 0.4664, 0.2327, 0.5226]], "relaxed_in": "r²SCAN+U (U = 1 eV on Cr)", "starting_structure": "a calculated one from the Materials Project"}, "ground_state": {"method": "r²SCAN+U", "program": "our DFT code", "energy_above_hull_meV_per_atom": 0, "magnetic_order": "antiferromagnetic"}, "notes_on_the_results": {"notes": ["The highest energy at which Ba 5p holds most of the states is −10.94 eV, and the next band begins 0.40 eV above that."]}, "run_times": {"this_property": ["Our DFT code, r²SCAN+U single point with density of states, 2 runs (42 atoms, 75 k-points, 400-point k-mesh for the density of states, spin-polarised): 3.8 to 7.4 min each on 16 vCPUs (AMD EPYC).", "Of these, the runs added for the analysis of the shells used 2.0 vCPU-hours.", "Of these, the runs added for the analysis of the band edges used 61 vCPU-minutes."]}}